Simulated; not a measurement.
{"formula": "RhPtP", "space_group": "Pcca", "property": "plasma frequency and Fermi velocity", "method": {"name": "r²SCAN", "program": "The DFT code and BoltzTraP2 26.3.1", "known_error": "In our tests on 28 metals, its plasma frequencies missed the measured ones by 13% in the median and were mostly too high, most of all in the magnets Fe and FeSn, at 1.7 and 2.6 times the measured."}, "notes": ["BoltzTraP2 interpolated the bands from 9826 irreducible k-points. The sums over the Fermi surface are at 300 K, without spin–orbit coupling. The plasma frequency is Drude's, unscreened. All electrons are taken to have one mean free path λ, which isn't calculated. Correlations that make electrons heavier are left out."], "structure": {"cell": {"a": 5.725, "b": 5.54, "c": 5.554}, "sites": [["Rh", "4d", 0.25, 0, 0.0016], ["Pt", "4e", 0.25, 0.5, 0.4765], ["P", "4c", 0, 0.2298, 0.25]], "relaxed_in": "r²SCAN", "starting_structure": "a calculated one from the Alexandria database"}, "values": {"plasma_frequency_eV": 4.65, "rms_fermi_velocity_1e5_m_per_s": 5.54, "resistivity_times_mean_free_path_1e-16_ohm_m2": 14.4, "lowest_plasma_frequency_eV": 4.26, "highest_plasma_frequency_eV": 5.33, "resistivity_times_mean_free_path_along_best_axis_1e-16_ohm_m2": 9.58, "resistivity_times_mean_free_path_along_worst_axis_1e-16_ohm_m2": 19.7}, "ground_state": {"method": "r²SCAN", "program": "dft", "energy_above_hull_meV_per_atom": 72, "magnetic_order": "none"}, "notes_on_the_results": {"notes": ["The plasma frequency is 5.33 eV along a, 4.29 along b and 4.26 along c, with a root mean square of 4.65. On their own k-mesh, these sums have 0.40 states per eV and atom at the Fermi level.", "The resistivity times λ is 9.58 × 10⁻¹⁶ Ω m² along a, 18.6 along b and 19.7 along c, with a harmonic mean of 14.4."]}, "run_times": {"this_property": ["r²SCAN single point with band energies, 24 runs (12 atoms, 250 k-points): from 10 s (bands at 80 k-points) to 55 s (bands at 320 k-points) on 16 vCPUs, summing to 12 min.", "BoltzTraP2, band interpolation and Boltzmann transport, 4 runs (12 atoms, 9 bands): from 8 s (80 irreducible k-points) to 14 s (1,368 irreducible k-points) on 4 vCPUs (Intel Xeon), summing to 38 s.", "BoltzTraP2, band interpolation and Boltzmann transport, 2 runs (12 atoms, 9 bands): 53 s (3,600 irreducible k-points) and 5.6 min (9,826 irreducible k-points) on 32 vCPUs (Intel Xeon).", "Together these used 6.8 vCPU-hours."]}}